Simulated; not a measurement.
{"formula": "Sc2Co4GaGe3", "space_group": "P-4m2", "property": "magnetic ground state among collinear orders", "method": {"name": "r²SCAN", "program": "dft", "known_error": "On metals of V to Ni other than oxides and halides in our tests, it told rightly whether a magnet has a net moment or is an antiferromagnet in 82 of 96, made strong magnets' net moments 14% too large on average, and gave moments to 13 of 22 that have no magnetic order. Its competing phases and elements may have used any of our builds. Put on one zero, their energies agreed within 0.13 meV per atom in nine of ten, but about one magnetic run in fifty ended in another state."}, "notes": ["The moments are spins alone, and a site's is that within a sphere whose radius is about 0.4 of its atom's shortest bond.", "A label such as Co3 counts that element's sites, in the structure's order.", "r²SCAN puts the magnetic metals Cr, Fe and Co too low in energy beside many of their compounds, so one that has been made can seem unstable, most of all where that element is among its competing phases.", "Plain r²SCAN's moments in the antiferromagnetic metals that we tested were about right where the measured ones are large, but 1 to 2 μB too high where those are about 2 μB or less. Plain r²SCAN also gives moments, small or large, to many metals that have no magnetic order."], "caution": "Some of these results are doubtful; see the notes after them.", "structure": {"cell": {"a": 3.826, "c": 9.943}, "sites": [["Sc", "2g", 0, 0.5, 0.252], ["Co", "1a", 0, 0, 0], ["Co", "1b", 0.5, 0.5, 0], ["Co", "2g", 0, 0.5, 0.6414], ["Ga", "1c", 0.5, 0.5, 0.5], ["Ge", "1d", 0, 0, 0.5], ["Ge", "2g", 0, 0.5, 0.8696]], "relaxed_in": "r²SCAN", "starting_structure": "a calculated one from the Alexandria database"}, "values": {"magnetic_order": "antiferromagnetic", "kind_of_order_is_decided_in_this_method": true, "net_moment_μB_per_formula_unit": 0.0, "site_moments_μB": {"Co3": [0.71, -0.71]}, "list_of_orders": [{"order": "the ground state's order (spins opposed in all of the Co3–Co3 pairs at 3.84 Å and half at 3.86 Å)", "energy_meV_per_magnetic_atom": -1.9}, {"order": "parallel spins (0.3 μB on only 2/3 of the Co)", "energy_meV_per_magnetic_atom": 0}, {"order": "spins opposed in half of the Co3–Co3 pairs at 3.84 Å and half at 3.86 Å (0.4 μB on only 5/6 of the Co)", "energy_meV_per_magnetic_atom": 0.3}]}, "ground_state": {"method": "r²SCAN", "program": "dft", "energy_above_hull_meV_per_atom": 112}, "notes_on_the_results": {"notes": ["By their coarse meshes of k-points, the list's energies can be several meV off.", "Spins are opposed in all of the Co3–Co3 pairs at 3.83 Å and in half at 3.90 Å. The spins form alternating (110) layers, 2.7 Å apart. DFT often gives a metal weak moments that the real one lacks, so this one's may not be real.", "This is the lowest state found from eight collinear starts. The list's distances and energies, per magnetic atom, are from rougher runs with fewer k-points, on the structure relaxed from parallel spins. With the two compared states relaxed and with the full k-points, this state lies 5.3 meV per magnetic atom below parallel spins. The list leaves out further states, from +1.5 up. The atoms that count as magnetic here are half of the Co."]}}